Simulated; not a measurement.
{"step": "SiF2I* → SiF2* + I*", "face": "ZrSi₂(021)", "about": "Part of a network of reactions for the thermal atomic layer deposition of ZrSi2 on itself. The slab was cut from the crystal at rev-vdW-DF2's lattice (a = 3.698, b = 14.789, c = 3.674 Å), and is 8.9 Å thick, with its lowest 56% of atoms held and Si outermost. In rev-vdW-DF2 it had the lowest surface energy, by only 2.8%, of 36 endings of 9 low-index faces that aren't polar, each in its smallest cell, at chemical potentials midway between those of the film's equilibria with its two neighbouring solids. In rev-vdW-DF2's tests of this slab with Cl, CO and an adatom, a finer k-mesh than the energies' moved an energy of adsorption by up to 0.02 eV (1.3%), a wider cell (where the site was the same) by 0.03 eV (2.3%), and more held layers by 0.10 eV (7.1%), where the percentages are of those energies' mean size. By rev-vdW-DF2's static energies this ending would take up more Si even at the film's Si-poor limit, so a lone fragment here binds to a face that would probably be partly covered.", "method": "Plane-wave PAW DFT in our DFT code. rev-vdW-DF2 made the structures and vibrations, from starts that learned potentials proposed, and r²SCAN+rVV10, optB88-vdW and RPBE are single points on those structures. optB88-vdW is close kin to rev-vdW-DF2, so their agreement shows little, and RPBE has no dispersion, so it binds large fragments too weakly. A star marks what is adsorbed. Each fragment is alone in its cell on a clean face, where a film that grows is crowded and rough. Energies are electronic, with no zero-point energy unless they say so. The slab is Zr18Si36, with its lowest 30 atoms held, in a cell of 0.92 nm² by 25 Å, with a dipole correction. Its k-mesh is 2×2 shifted for structures and 3×3 for energies, which are extrapolated from a Gaussian smearing of 0.2 eV. Each energy had a search for lower electronic states. rev-vdW-DF2's also tested for a magnet, and the other methods have spin only where it found one. Wavenumbers are with the slab held still, so by the reduced mass the stretch of a bond to one of its atoms is too low, by up to about half where that atom is much the lighter. Reactants and products are each at their lowest found, and apart, from runs that aren't among those timed here. Atoms count as bonded within 1.22 times the sum of their covalent radii plus 0.1 Å, and hollows of different stacking aren't told apart.", "search": "The learned potential PET-MAD began 18 scans and 40 guesses with the bonds half made, and refined the lowest, which it also tried at 24 other places. Another learned potential climbed from 32 copies of the lowest tops. DFT tried 4 of the lowest paths, and a lower one may exist. Moves between sites and conformers are taken to be faster than the step. One calculator jumped between all these structures, which is the likely cause of any warning on its trajectory's energy.", "known_errors": ["Against 15 barriers of small molecules on Ru, Rh, Ir and NiAl, derived from measurements (three are those of functionals that match molecular beams, one of them RPBE), the mean absolute error was 0.41 eV (46% of the mean size) in rev-vdW-DF2, 0.50 (55%) in r²SCAN+rVV10, 0.35 (39%) in optB88-vdW and 0.16 (18%) in RPBE. On average rev-vdW-DF2 put the 7 from the gas 0.56 eV (77%) too low, the 5 splittings on the surface 0.29 eV (31%) too low and the 3 recombinations 0.28 eV (22%) too high. In rev-vdW-DF2, 29 differences between them of over 0.2 eV (0.87 on average) were 58% off, and 86% had the right sign. So rev-vdW-DF2 missed our pass mark (0.2 eV and 25%, with differences under 50% off and 85% right in sign). RPBE met it. Trends between faces are barely tested. No measured case had a halogen, a precursor or a large ligand, or was on Mo or a silicide.", "A random 162 steps were searched again on PET-MAD alone, about three times as hard and from another seed. In rev-vdW-DF2 its top was over 0.1 eV lower (about 14% of a typical barrier) in 24, and that much higher in 11. Only 10 of the lower ones were converged saddles that lead to the products, and those were at most 0.5 eV lower.", "As a test of the program alone, VASP made r²SCAN+rVV10 single points on the same structures for 1099 steps of smaller fragments without spin. Its barriers differed from our DFT code's by a mean 0.004 eV (0.6% of their mean size), and by at most 0.03."], "outcome": "The top is a saddle that was converged on DFT's forces, with a negative curvature along its mode. DFT relaxations from its two sides gave the structures before and after it. Those could stop at 0.05 eV/Å, so either may be a shelf and no true minimum.", "top_above_the_reactants_eV": {"rev-vdW-DF2": 0.22, "r²SCAN+rVV10": 0.43, "optB88-vdW": 0.29, "RPBE": 0.38, "range": "0.21 eV, 64% of their mean size (0.21 eV without RPBE)"}, "reaction_energy_eV": {"rev-vdW-DF2": -0.88, "r²SCAN+rVV10": -0.97, "optB88-vdW": -0.79, "RPBE": -0.83, "range": "0.18 eV, 21% of their mean size (0.18 eV without RPBE)", "signs": "agree"}, "rates": {"about": "By transition-state theory, at kT/h over the highest in free energy of the top and the two sides, with no tunnelling, diffusion or count of equivalent paths. Where two fragments meet, a constant is per site, and is to be multiplied by both coverages. The adsorbate's atoms vibrate harmonically on a rigid slab, with imaginary modes and those under 50 cm⁻¹ raised to that, which understates the entropy of what is loosely bound.", "°C": [200, 300, 400], "forward": {"rev-vdW-DF2_zero_point_change_to_the_top_eV": -0.03, "rev-vdW-DF2_prefactor_over_the_top_at_300_°C_per_s": "4.8e+12", "log10_rate_constant_per_s": {"rev-vdW-DF2": [10.6, 11.0, 11.3], "r²SCAN+rVV10": [8.4, 9.1, 9.7], "optB88-vdW": [9.8, 10.4, 10.7], "RPBE": [8.9, 9.6, 10.1], "range": [2.2, 1.9, 1.6], "range_without_RPBE": [2.2, 1.9, 1.6]}}, "backward": {"rev-vdW-DF2_zero_point_change_to_the_top_eV": -0.02, "rev-vdW-DF2_prefactor_over_the_top_at_300_°C_per_s": "6.9e+12", "log10_rate_constant_per_s": {"rev-vdW-DF2": [1.2, 3.3, 4.7], "r²SCAN+rVV10": [-2.0, 0.6, 2.5], "optB88-vdW": [1.5, 3.5, 4.9], "RPBE": [0.1, 2.3, 3.9], "range": [3.5, 2.9, 2.4], "range_without_RPBE": [3.5, 2.9, 2.4]}}}, "in_rev-vdW-DF2": {"apart": {"SiF2I*": "Si to 1 Si; I to 1 Zr", "SiF2*": "Si to 2 Si and 1 Zr", "I*": "I to 1 Si and 1 Zr"}, "along_the_path": {"before": {"eV_against_the_top_on_the_structures_mesh": 0.0, "parting_Si2–I4_Å": 2.9, "bonded": "Si to 1 Si and 1 Zr; I to 1 Si and 1 Zr"}, "top": {"eV_against_the_top_on_the_structures_mesh": 0.0, "parting_Si2–I4_Å": 3.06, "bonded": "Si to 1 Zr; I to 1 Si and 1 Zr"}, "after": {"eV_against_the_top_on_the_structures_mesh": -0.36, "parting_Si2–I4_Å": 5.21, "bonded": "Si to 2 Si and 2 Zr; I to 2 Si and 1 Zr"}}, "at_the_top": {"bonds_to_the_slab_Å": {"Si2–Zr(s)": [2.68], "I4–Si(s)": [2.83], "I4–Zr(s)": [3.14]}, "own_bonds_Å": {"F1–Si2": 1.61, "Si2–F3": 1.62, "Si2–I4": 3.06}, "bader_charge_e": -0.53, "bader_charges_e": {"F1": -0.86, "Si2": 1.56, "F3": -0.86, "I4": -0.36}, "work_function_eV": {"clean": 4.95, "with_it": 5.21}, "d_band_centre_of_the_bonded_atoms_when_clean_eV": 1.29, "largest_move_of_a_slab_atom_Å": 0.11, "wavenumbers_cm-1": "8i 44 47 59 93 96 145 161 189 350 797 817", "structure_Å": "F1 0.00 0.00 2.31; Si2 1.31 -0.34 1.42; F3 2.27 -0.92 2.58; I4 2.36 2.53 1.69; Zr(s) 1.38 -0.74 -1.23; Zr(s) 3.45 2.30 -1.24; Si(s) 0.69 1.89 -0.51"}}, "run_times": ["a search for a fragment's poses with the learned potential PET-MAD (58 atoms): 470 s on 16 vCPUs (Intel Xeon).", "a search for a step's saddles with the learned potential PET-MAD (58 atoms): 644 s on 16 vCPUs (AMD EPYC).", "rev-vdW-DF2 search for a saddle and its ends in our DFT code, with the learned potential PET-MAD choosing the steps, 2 runs (58 atoms): 185 to 497 s each on 16 vCPUs (AMD EPYC).", "rev-vdW-DF2 relaxation of a slab in our DFT code (54 atoms): 18 s on 16 vCPUs (AMD EPYC).", "rev-vdW-DF2 single point on a slab in our DFT code, with a search for lower electronic states, 3 runs (54 to 58 atoms): 11 to 118 s each on 16 vCPUs (AMD EPYC).", "r²SCAN+rVV10 single point on a slab in our DFT code, with a search for lower electronic states, 2 runs (54 to 58 atoms): 105 to 146 s each on 16 vCPUs (Intel Xeon).", "optB88-vdW single point on a slab in our DFT code, with a search for lower electronic states, 2 runs (54 to 58 atoms): 35 to 50 s each on 16 vCPUs (AMD EPYC, Intel Xeon).", "RPBE single point on a slab in our DFT code, with a search for lower electronic states, 2 runs (54 to 58 atoms): 16 to 22 s each on 16 vCPUs (AMD EPYC).", "searches for saddles and their ends with a learned potential, and not DFT (58 atoms): 35 s on one shared H100.", "rev-vdW-DF2 force constants of an adsorbate by finite differences in our DFT code (58 atoms): 195 s on 16 vCPUs (AMD EPYC)."]}